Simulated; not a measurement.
{"formula": "Ba2V4Te3O18", "space_group": "C2/c", "property": "orbital make-up of the electronic states", "method": {"name": "r²SCAN, with Löwdin's projections of the states", "program": "our DFT code", "known_error": "In our tests on 61 crystals, our DFT code and VASP agreed within 0.05 eV on a centre and 1 point on a share nine times in ten, but another choice of orbitals often changes a share by 10 to 60% of itself, and typically moves a centre by 0.1 eV, or by 0.3 for an early metal's d and 0.7 for a metal's p."}, "notes": ["Our DFT code projects the states on free atoms' orbitals, made orthogonal by Löwdin's method, and our own script averages over energy, so counts and shares are approximate.", "A shell's centre is the mean energy of the middle 80% of its filled states, over all its element's atoms, and its marks are the means around their 10% and 90% points. Its count includes its share of the bonds, so a formally empty shell has one too.", "What a shell has below the lowest energy that is counted, as in the 2s bands of N, O and F, is left out, so its count can be short.", "Energies are from the valence-band top, and states are counted down to −12 eV, or −17 for Ba 5p and Te 5s. A shell may have gaps between its marks, so its centre is a mean and needn't be a level. Weight in a distant band can pull a mark far out, and the centre too.", "The shares of the highest filled and the lowest empty state are means over any states that are degenerate with them. Those within 0.3 eV can differ, since a flatter band nearby can outweigh that state.", "The rest of the states lies in shells that aren't named, such as most elements' outer s, or in no orbital, as between the atoms. Most metals' empty p shells aren't projected on, so their neighbours' counts and shares take in part of that weight.", "The empty d shell of Ba is projected on for the shares, and not for the counts.", "The d shell of Ba is wide enough to take in part of the neighbours' states, so its weight in the filled states can be too high.", "These states are calculated without spin–orbit coupling, which would split Ba 5p and Te 5p.", "The remaining notes are on the crystal's structure and ground state.", "In our tests on thirteen oxides of pentavalent V, the gap in r²SCAN was from 13% narrower than the measured one to 30% wider, and more often wider."], "values": {"filled_shells": {"Ba 5p": {"electrons_per_atom": 5.9, "centre_eV": -10.07, "lower_mark_eV": -10.2, "upper_mark_eV": -9.1}, "V 3d": {"electrons_per_atom": 3.0, "centre_eV": -3.02, "lower_mark_eV": -4.7, "upper_mark_eV": -1.7}, "Te 5s": {"electrons_per_atom": 1.4, "centre_eV": -7.84, "lower_mark_eV": -10.5, "upper_mark_eV": -0.6}, "Te 5p": {"electrons_per_atom": 1.8, "centre_eV": -4.3, "lower_mark_eV": -5.9, "upper_mark_eV": -0.9}, "O 2p": {"electrons_per_atom": 4.9, "centre_eV": -2.28, "lower_mark_eV": -4.9, "upper_mark_eV": -0.6}}, "shares_within_0.3_eV_of_the_valence_band_top_percent": {"O 2p": 75, "Te 5s": 9, "Te 5p": 9, "V 3d": 4, "the rest": 3}, "shares_within_0.3_eV_of_the_conduction_band_bottom_percent": {"V 3d": 67, "O 2p": 20, "Te 5p": 8, "Ba 5d": 1, "the rest": 4}, "shares_of_the_highest_filled_state_percent": {"O 2p": 71, "Te 5p": 11, "Te 5s": 11, "V 3d": 3, "the rest": 3}, "shares_of_the_lowest_empty_state_percent": {"V 3d": 65, "O 2p": 17, "Te 5p": 12, "Ba 5d": 1, "the rest": 4}}, "structure": {"cell": {"a": 19.897, "b": 5.672, "c": 14.824, "beta": 99.09}, "sites": [["Ba", "8f", 0.1648, 0.0761, 0.2937], ["V", "8f", 0.0169, 0.1014, 0.101], ["V", "8f", 0.2264, 0.0269, 0.0881], ["Te", "4e", 0, 0.635, 0.25], ["Te", "8f", 0.1102, 0.3965, 0.9681], ["O", "8f", 0.0264, 0.1814, 0.9822], ["O", "8f", 0.0442, 0.1438, 0.6848], ["O", "8f", 0.054, 0.2205, 0.3764], ["O", "8f", 0.0793, 0.278, 0.1483], ["O", "8f", 0.0909, 0.3157, 0.843], ["O", "8f", 0.167, 0.1209, 0.9872], ["O", "8f", 0.1962, 0.1863, 0.6443], ["O", "8f", 0.1942, 0.4258, 0.4359], ["O", "8f", 0.2371, 0.252, 0.1593]], "relaxed_in": "r²SCAN", "starting_structure": "a measured one from the Crystallography Open Database"}, "ground_state": {"method": "r²SCAN", "program": "our DFT code", "energy_above_hull_meV_per_atom": 0, "magnetic_order": "none"}, "notes_on_the_results": {"notes": ["The highest energy at which Ba 5p holds most of the states is −9.88 eV, and the next band begins 0.05 eV above that."]}, "run_times": {"this_property": ["Our DFT code, r²SCAN single point with density of states, 2 runs (54 atoms, 75 k-points, 400-point k-mesh for the density of states): 6.5 to 7.9 min each on 16 vCPUs (AMD EPYC).", "Of these, the runs added for the analysis of the shells (methods run: r²SCAN) used 2.1 vCPU-hours.", "Of these, the runs added for the analysis of the band edges (methods run: r²SCAN) used 1.7 vCPU-hours.", "A calculation may also rest on runs that weren't added for it."]}}